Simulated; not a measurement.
{"formula": "Sr2Bi2S5", "space_group": "P-3m1", "property": "one free layer's structure and bands, and the energy to peel it off the crystal", "method": {"name": "r²SCAN+rVV10, with HSE06 for the gap that is marked so", "program": "dft", "known_error": "In our tests its exfoliation energies lay within the wide scatter of measurements for three crystals and 35% under the one measurement for a fourth, the gaps of 11 monolayers were on average a fifth narrower than tunnelling spectra give on a substrate (which itself narrows them), and the ionisation energies of three dichalcogenides were within 0.15 eV of the usual values on a substrate, so that with the narrow gaps their affinities came out 0.4 to 0.6 eV too large, while wide-gap BN's ionisation energy was 1.5 eV too small. Those tests were all without HSE06."}, "notes": ["The layer's other figures leave out spin–orbit coupling.", "The shortest contact between the crystal's layers is S–S.", "The layer was relaxed with about 14 Å of vacuum between its images, keeping its symmetry, and wasn't tested for distortions or unstable vibrations. Its cell is converged to about 0.3% by its stress, with any steps made between relaxations in fixed cells.", "The space group and the ground state are the bulk crystal's, as are the sizes of the errors in the later notes, though their warnings about the method hold for the layer too.", "The remaining notes are on the crystal's structure and ground state.", "Without spin–orbit coupling, the gap in r²SCAN+rVV10 of a compound of Pb, Bi or Po can be far wider than the real one, as it is in PbTe and Bi₂Te₃.", "With spin–orbit coupling a gap in r²SCAN+rVV10 is usually too narrow, so it needn't be nearer the real one than the gap without."], "caution": "Some of these results are doubtful; see the notes after them.", "values": {"exfoliation_energy_meV_per_Å2": 17.0, "exfoliation_energy_meV_per_atom": 28, "layer_band_gap_eV": 1.89, "layer_gap_is_direct": false, "layer_least_direct_gap_eV": 2.26, "layer_valence_top_at": "a point 0.3 of the way from Γ to K", "layer_conduction_bottom_at": "Γ", "layer_band_gap_hse06_eV": 2.24, "layer_band_gap_with_spin_orbit_eV": 1.32, "layer_ionisation_energy_eV": 6.91, "layer_electron_affinity_eV": 5.02, "layer_magnetic_order": "none", "layer_thickness_between_outermost_nuclei_Å": 13.53, "layer_strain_when_freed_percent": -0.2, "layer_spacing_in_the_crystal_Å": 16.23, "shortest_contact_between_layers_Å": 3.63}, "structure": {"free_layer": {"layer_group_in_its_standard_setting": "p-3m1", "cell": {"a": 4.121, "b": 4.121, "gamma": 120.0}, "columns": ["element", "x", "y", "height_Å"], "atoms": [["Sr", 0.3333, 0.6667, -1.78], ["Sr", 0.6667, 0.3333, 1.78], ["Bi", 0.0, 0.0, -5.402], ["Bi", 0.0, 0.0, 5.402], ["S", 0.3333, 0.6667, -6.764], ["S", 0.6667, 0.3333, -3.536], ["S", 0.0, 0.0, 0.0], ["S", 0.3333, 0.6667, 3.536], ["S", 0.6667, 0.3333, 6.764]], "relaxed_in": "r²SCAN+rVV10"}, "bulk_crystal": {"cell": {"a": 4.129, "c": 16.234}, "sites": [["Sr", "2d", "1/3", "2/3", 0.1094], ["Bi", "2c", 0, 0, 0.3321], ["S", "1a", 0, 0, 0], ["S", "2d", "1/3", "2/3", 0.4157], ["S", "2d", "1/3", "2/3", 0.7826]], "relaxed_in": "r²SCAN+rVV10", "starting_structure": "a calculated one, made by putting other elements into a structure from the Materials Project or the Crystallography Open Database and relaxing it with the learned potential PET-OMat"}}, "ground_state": {"method": "r²SCAN+rVV10", "program": "dft", "energy_above_hull_meV_per_atom": 57, "magnetic_order": "none"}, "notes_on_the_results": {"notes": ["Where the edges lie is less sure than the gap, since other valleys may come close.", "In HSE06, by the DFT code, at the same positions and without spin–orbit coupling, the layer's gap is 2.24 eV, indirect by 0.39 eV. The crystal's gap in HSE06 is 1.79 eV.", "In the DFT code's r²SCAN+rVV10, the layer's gap is 1.32 eV with spin–orbit coupling and 1.89 eV without."]}, "run_times": {"this_property": ["r²SCAN+rVV10 single point, 7 runs (9 atoms): from 6 s (36 k-points, cell with vacuum) to 11 s (72 k-points) on 4 vCPUs (AMD EPYC), summing to 51 s.", "r²SCAN+rVV10 relaxation in a fixed cell, 3 runs (9 atoms, 36 k-points, cell with vacuum): from 11 s (4 steps) to 15 s (6 steps) on 4 vCPUs (AMD EPYC), summing to 38 s.", "r²SCAN+rVV10 single point with band energies, 4 runs (9 atoms, 36 k-points, cell with vacuum): from 11 s (bands at 30 k-points) to 16 s (bands at 33 k-points) on 4 vCPUs, summing to 54 s.", "HSE06 single point with band energies (9 atoms, 36 k-points, bands at 2 k-points, cell with vacuum): 16 s on 16 vCPUs (AMD EPYC).", "HSE06 single point with band energies (9 atoms, 98 k-points, bands at 2 k-points): 32 s on 16 vCPUs (Intel Xeon).", "r²SCAN+rVV10+SOC single point with band energies, 2 runs (9 atoms, 25 k-points, cell with vacuum): 8 s (bands at 11 k-points) and 9 s (with a search for the band edges over many further k-points) on 16 vCPUs (AMD EPYC).", "Together these used 27 vCPU-minutes."]}}